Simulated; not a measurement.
{"formula": "K2TlSbI6", "space_group": "R3", "property": "Mössbauer parameters", "of": {"nucleus": "121Sb"}, "method": {"name": "r²SCAN+rVV10", "program": "dft", "known_error": "In our tests its isomer shifts missed 16 measured ones by 0.5 mm/s on average, and its quadrupole couplings missed 83 measured ones of various elements, three of them Sb's, by 10% in the median."}, "notes": ["The parameters are for atoms at rest. Velocities are for the γ ray of 37.13 keV. The coupling is eQVzz, for the ground level's tabulated quadrupole moment Q of −543 mb (Stone, IAEA, INDC(NDS)-0833, 2021).", "The isomer shift is against InSb, from the density at the nucleus by a straight line that is fitted to the measured shifts of 16 sites. In our tests that line put InSb itself at +0.47 mm/s, and not at zero. How well it ranks similar crystals hasn't been tested.", "Spin–orbit coupling is left out, which can move the gradients at and beside Tl, Sb and I. In our tests it moved some heavy elements' by next to nothing, and Bi's in Bi₂Se₃ by over half.", "The remaining notes are on the crystal's structure and ground state.", "Without spin–orbit coupling, the gap in r²SCAN+rVV10 of a halide of Tl or Pb is typically about 10% too narrow.", "With spin–orbit coupling a gap in r²SCAN+rVV10 is usually too narrow, so it needn't be nearer the real one than the gap without."], "structure": {"cell": {"a": 8.56, "c": 21.4}, "sites": [["K", "3a", 0, 0, 0], ["K", "3a", 0, 0, 0.4851], ["Tl", "3a", 0, 0, 0.2019], ["Sb", "3a", 0, 0, 0.6945], ["I", "9b", 0.0179, 0.4006, 0.4404], ["I", "9b", 0.0644, 0.6941, 0.2767]], "relaxed_in": "r²SCAN+rVV10", "starting_structure": "a calculated one from the Alexandria database"}, "values": {"sites": {"Sb": {"isomer_shift_mm_per_s": -8.38, "quadrupole_coupling_mm_per_s": -0.05, "Vzz_1e21_V_per_m2": 0.112, "asymmetry": 0, "Vzz_axis": "along c"}}}, "ground_state": {"method": "r²SCAN+rVV10", "program": "dft", "energy_above_hull_meV_per_atom": 45, "magnetic_order": "none"}, "notes_on_the_results": {"notes": ["By Löwdin's projections, Sb's valence shell holds 1.97 s and 2.40 p electrons, of which the p orbital along the axis of Vzz holds 0.80 electrons, and the two across it 0.80 each on average. These counts move charge from anions to cations, so they compare only between sites with like neighbours, and to about 0.03 electron. In our tests an imbalance of under 0.2 electron followed the gradient poorly. In a few test crystals an s electron was worth about −19 mm/s of shift, and a p electron +1."]}, "run_times": {"this_property": ["r²SCAN+rVV10 single point with electric field gradients (10 atoms, 98 k-points): 46 s on 4 vCPUs (Intel Xeon).", "r²SCAN+rVV10 single point (10 atoms, 98 k-points): 61 s on 4 vCPUs (Intel Xeon).", "Together these used 7.1 vCPU-minutes."]}}